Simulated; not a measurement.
{"formula": "Sc2FeNiGa4", "space_group": "Amm2", "property": "magnetic ground state among collinear orders", "method": {"name": "r²SCAN", "program": "dft", "known_error": "On metals of V to Ni other than oxides and halides in our tests, it told rightly whether a magnet has a net moment or is an antiferromagnet in 82 of 96, made strong magnets' net moments 14% too large on average, and gave moments to 13 of 22 that have no magnetic order. Its competing phases and elements may have used any of our builds. Put on one zero, their energies agreed within 0.13 meV per atom in nine of ten, but about one magnetic run in fifty ended in another state."}, "notes": ["The moments are spins alone, and a site's is that within a sphere whose radius is about 0.4 of its atom's shortest bond.", "A label such as Sc2 counts that element's sites, in the structure's order.", "Moments that are too large can reverse the polarisation's sign, as they do in iron.", "r²SCAN puts the magnetic metals Cr, Fe and Co too low in energy beside many of their compounds, so one that has been made can seem unstable, most of all where that element is among its competing phases.", "In our tests r²SCAN made most magnetic metals' net moments too large, a few by over half. A weak moment can be several times too large, and even a large one may not be real."], "caution": "Some of these results are doubtful; see the notes after them.", "structure": {"cell": {"a": 6.418, "b": 4.03, "c": 9.706}, "sites": [["Sc", "2a", 0, 0, 0], ["Sc", "2b", 0.5, 0, 0.1545], ["Fe", "2a", 0, 0, 0.2877], ["Ni", "2b", 0.5, 0, 0.8727], ["Ga", "4c", 0.2039, 0, 0.7139], ["Ga", "4c", 0.3039, 0, 0.4453]], "relaxed_in": "r²SCAN", "starting_structure": "a calculated one from the Open Quantum Materials Database"}, "values": {"magnetic_order": "ferromagnetic", "kind_of_order_is_decided_in_this_method": false, "net_moment_μB_per_formula_unit": 2.14, "magnetisation_T": 0.2, "site_moments_μB": {"Sc2": -0.07, "Fe": 2.33}, "spin_polarisation_at_fermi_level_percent": -26, "list_of_orders": [{"order": "parallel spins", "energy_meV_per_magnetic_atom": 0}, {"order": "spins opposed in none of the Fe–Fe pairs at 4.03 Å, none at 5.26 Å and all at 6.41 Å", "energy_meV_per_magnetic_atom": 8.9}, {"order": "spins opposed in all of the Fe–Fe pairs at 4.03 Å, half at 5.26 Å and all at 6.41 Å", "energy_meV_per_magnetic_atom": 12.8}, {"order": "spins opposed in half of the Fe–Fe pairs at 4.03 Å, 1/4 at 5.26 Å and all at 6.41 Å", "energy_meV_per_magnetic_atom": 16.9}]}, "ground_state": {"method": "r²SCAN", "program": "dft", "energy_above_hull_meV_per_atom": 82}, "notes_on_the_results": {"notes": ["By their coarse meshes of k-points, the list's energies can be several meV off.", "The polarisation is averaged over about 0.1 eV, and is negative since it favours the minority spin.", "The magnetic order is undecided, since the lowest states are too close to rank with confidence. One of them has opposed spins and no net moment, and the values are for another.", "This is the lowest state found from 12 collinear starts. The list's distances and energies, per Fe, are from rougher runs with fewer k-points, on the structure relaxed from parallel spins. With the two compared states relaxed and with the full k-points, the best other state (spins opposed in all of the pairs at 4.03 Å, half at 5.26 Å and all at 6.41 Å) lies 0.1 meV per Fe higher. The list leaves out further states, from +32 up."]}}